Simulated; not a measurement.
{"formula": "Ti3IrGa2", "space_group": "C2/c", "property": "Mössbauer parameters", "of": {"nucleus": "193Ir"}, "method": {"name": "r²SCAN", "program": "dft", "known_error": "These runs use's own PAW data, which differ from the ground state's."}, "notes": ["Spin–orbit coupling is left out, which can move the gradients at and beside Ir. In our tests it moved some heavy elements' by next to nothing, and Bi's in Bi₂Se₃ by over half."], "structure": {"cell": {"a": 13.585, "b": 5.343, "c": 5.257, "beta": 104.65}, "sites": [["Ti", "4e", 0, 0.1394, 0.25], ["Ti", "8f", 0.1658, 0.3813, 0.5789], ["Ir", "4e", 0, 0.6335, 0.25], ["Ga", "8f", 0.1641, 0.1213, 0.036]], "relaxed_in": "r²SCAN", "starting_structure": "a calculated one from the Alexandria database"}, "values": {"sites": {"Ir": {"isomer_shift_mm_per_s": 1.19, "quadrupole_splitting_mm_per_s": -0.78, "Vzz_1e21_V_per_m2": -4.96, "asymmetry": 0.34, "Vzz_axis": "at 35° to its shortest bond (to Ti)"}}}, "ground_state": {"method": "r²SCAN", "program": "dft", "energy_above_hull_meV_per_atom": 73, "magnetic_order": "none"}, "notes_on_the_results": {"notes": ["The parameters are for atoms at rest. Velocities are for the γ ray of 73 keV. The splitting has the sign of eQVzz, for the ground level's tabulated quadrupole moment Q of +751 mb (Stone, IAEA, INDC(NDS)-0833, 2021).", "By Löwdin's projections in the DFT code, Ir's d orbitals hold 7.94 electrons, and dxy + dx²−y² − (dxz + dyz)/2 − dz² is −0.01, with z along the axis of Vzz. These counts move charge from anions to cations, so they compare only between sites with like neighbours, and to about 0.03 electron. A positive imbalance makes Vzz more positive, but uneven p orbitals, which aren't counted, often outweigh it.", "The isomer shift is against Ir metal, from the density at the nucleus by a straight line that is fitted to the measured shifts of 7 sites. So few sites make the known error itself unsure, and five of them are complex ions, which we calculated in salts of our own choice."]}, "run_times": {"this_property": ["r²SCAN single point with electric field gradients (12 atoms, 1,080 k-points): 3.2 min on 4 vCPUs (Intel Xeon).", "r²SCAN single point with electric field gradients on a coarser k-mesh as a check (12 atoms, 480 k-points): 78 s on 4 vCPUs (Intel Xeon).", "r²SCAN single point (12 atoms, 480 k-points): 19 s on 16 vCPUs (AMD EPYC).", "Together these used 23 vCPU-minutes."]}}